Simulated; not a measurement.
{"formula": "Yb3Pd", "space_group": "Pnma", "property": "dilute substitutional solute", "of": {"solute": "Au"}, "method": {"name": "r²SCAN supercell, relaxed in a fixed cell and corrected for its strain", "program": "dft", "known_error": "In pure non-magnetic metals, plain r²SCAN missed 22 measured heats of solution by 0.13 eV on average and up to 0.5, 32 changes of volume by 0.6 Å³ and up to 3.8, with transition metals' the worst, and 18 bindings with a vacancy by 0.07 eV and up to 0.2, and all three heats at saturation were 0.3 to 0.7 eV too high; no compound was checked."}, "notes": ["One atom of Au took the place of one of Pd or Yb in a supercell of 48 atoms that repeats every 9.8 Å, and the atoms were relaxed in the fixed cell. Each of three unlike sites was calculated.", "An element's sites are numbered in the order in which the structure lists them.", "The values leave out spin–orbit coupling.", "The remaining notes are on the crystal's structure and ground state.", "r²SCAN binds trivalent Yb too weakly, by about 0.6 eV for each Yb atom beyond its usual error, and divalent YbCl₂ by 0.4, in our tests against measurement. It also puts Yb's filled 4f levels too high, which narrows the gap of a compound of divalent Yb or closes it."], "caution": "The crystal's structure or ground state is in some doubt; see the notes after the results.", "values": {"replaces": "Pd", "heat_of_solution_from_its_element_eV": -2.22, "chemical_potential_of_the_replaced_atom_for_that_heat_from_its_element_eV": -2.06, "heat_of_solution_at_saturation_eV": -0.03, "change_of_volume_Å3_per_solute_atom": 5.0}, "structure": {"cell": {"a": 7.525, "b": 9.383, "c": 6.346}, "sites": [["Yb", "4c", 0.0349, 0.25, 0.1334], ["Yb", "8d", 0.1757, 0.0616, 0.6583], ["Pd", "4c", 0.3799, 0.25, 0.9462]], "relaxed_in": "r²SCAN", "starting_structure": "a calculated one from the Materials Project"}, "ground_state": {"method": "r²SCAN", "program": "dft", "energy_above_hull_meV_per_atom": 0, "magnetic_order": "none"}, "notes_on_the_results": {"notes": ["Its heat of solution on Pd is −2.22 eV, counted from fcc Au (space group Fm-3m), so dissolving it gives off heat. That is for the growth of the host that favours the solute most, with a chemical potential, counted from the element at 0 K, of −2.06 eV for Pd, in equilibrium with elemental Yb. The heat would be −0.46 eV on Yb2 and −0.12 eV on Yb1, in the growth that favours each. So those differences needn't be site preferences. The Au prefers the site of Pd to that of Yb2 by 1.80 eV where the host is grown poorest in Pd, and the site of Pd to that of Yb2 by 1.62 eV where it is poorest in Yb. At saturation the heat on Pd is −0.03 eV, with chemical potentials, counted from the elements at 0 K, of −2.15 eV for Au and −2.02 eV for Pd, in equilibrium with solid Yb₃Au (structure by analogy). That heat depends on how stable solid Yb₃Au really is, for which only a predicted structure was used. With little or no cost even then, it may dissolve far beyond the dilute limit, or form a compound that isn't listed.", "With the Au on Pd, relaxing moves the nearest atoms: 8 Yb by 0.03 Å outwards on average. The Au stays on the site, and as nearest neighbours has 8 Yb at 2.91 to 3.25 Å. By the cell's stress and the host's bulk modulus, each atom of Au would swell the crystal by 5.0 Å³, or 18% of a mean atom's volume. This state has no moments, and no run started with one on the solute.", "On Yb2 the Au would change the volume by −22.1 Å³, and has 3 Pd at 2.96 to 3.50 Å and 7 Yb at 3.19 to 3.47 Å. On Yb1 it would change the volume by −17.6 Å³, ends 0.57 Å off the site, and has 2 Pd at 2.94 to 3.01 Å and 6 Yb at 3.11 to 3.45 Å.", "No site between the atoms was calculated. Each cell was relaxed again after the Au had been pushed 0.3 Å off its place, so that no symmetry could hold it. That gained no more than 0.02 eV. A lower form may still have been missed. Zero-point motion and the entropy of vibrations are left out.", "The remaining notes are on the crystal's structure and ground state.", "Spin–orbit coupling takes the ground state's density of states at the Fermi level from 0.89 to 5.93 per eV per atom. So large a change may come from a sharp peak, and is then unreliable."]}, "run_times": {"this_property": ["Choice of a supercell: 2 s on 16 vCPUs (AMD EPYC).", "r²SCAN single point, 10 runs: from 3.6 min (16 atoms, 360 k-points) to 16 min (48 atoms, 120 k-points) on 16 vCPUs (Intel Xeon), summing to 98 min.", "r²SCAN relaxation in a fixed cell, 9 runs (48 atoms, 18 k-points): from 1.7 min (3 steps) to 5.2 min (6 steps) on 16 vCPUs (Intel Xeon), summing to 35 min.", "Together these used 36 vCPU-hours.", "Its runs, timed or not, include those on the perfect crystal, but not any shared ones behind its elements' energies and its competing phases."]}}